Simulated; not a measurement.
{"formula": "Mg5Hf", "space_group": "P4/mmm", "property": "relaxed structure and formation energy", "method": {"name": "r²SCAN", "program": "dft", "known_error": "On alloys and other crystals with few anions or none in our tests, it missed measured formation enthalpies by 0.05 eV per atom and volumes by 1.5% on average. Its competing phases and elements may have used any of our builds. Put on one zero, their energies agreed within 0.13 meV per atom in nine of ten, but about one magnetic run in fifty ended in another state."}, "notes": ["The values with spin–orbit coupling rest on a further run, with no atom moved. All the others leave it out.", "The hull is built from a list of measured and predicted phases of these elements, in the same method. Most of those were relaxed by a learned potential and then loosely by DFT, which in a few left the potential's cell as it was.", "In our tests the cohesive energies of 22 transition metals missed by 0.4 eV per atom on average, and a compound carries its elements' errors in proportion.", "The states at the Fermi level are averaged over about 0.1 eV.", "A label such as Mg1 counts that element's sites, in the structure's order.", "The formation energy is relative to hcp Mg and hcp Hf.", "Our list of phases has no other structure of this formula, so none was compared."], "values": {"formation_energy_eV_per_atom": 0.049, "energy_above_hull_meV_per_atom": 52, "cohesive_energy_eV_per_atom": 2.44, "band_gap_eV": 0.0, "states_at_fermi_level_per_eV_per_atom": 0.41, "unenhanced_sommerfeld_coefficient_mJ_per_K2_per_mol_of_atoms": 0.96, "density_g_per_cm3": 3.77, "volume_Å3_per_atom": 22.03, "magnetic_order": "none", "formation_energy_with_spin_orbit_eV_per_atom": 0.05, "band_gap_with_spin_orbit_eV": 0.0, "states_at_fermi_level_with_spin_orbit_per_eV_per_atom": 0.41, "dimensions_of_bonding": 3, "is_polar": false, "nearest_neighbours_Å": {"Mg–Hf": 3.12, "Mg–Mg": 3.13}, "neighbours": {"Mg1": "12 Mg (8 at 3.13 and 4 at 3.18 Å) [cuboctahedron]", "Mg2": "4 Hf at 3.12 Å and 8 Mg (4 at 3.15 and 4 at 3.18 Å) [cuboctahedron]", "Mg3": "12 Mg (4 at 3.13, 4 at 3.15 and 4 at 3.18 Å) [cuboctahedron]", "Hf": "8 Mg at 3.12 Å and 4 Hf at 3.18 Å [cuboctahedron]"}, "lowest_mixture_of_other_formulas": [{"formula": "Mg", "share_of_atoms": 0.667}, {"formula": "MgHf", "space_group": "P4/nmm", "share_of_atoms": 0.333, "formation_energy_eV_per_atom": -0.007, "structure_is_from": "Alexandria"}], "energy_above_that_mixture_meV_per_atom": 52}, "structure": {"cell": {"a": 3.178, "c": 13.09}, "sites": [["Mg", "1a", 0, 0, 0], ["Mg", "2g", 0, 0, 0.3345], ["Mg", "2h", 0.5, 0.5, 0.1664], ["Hf", "1d", 0.5, 0.5, 0.5]], "relaxed_in": "r²SCAN", "before_relaxation": {"source": "a calculated one from the Alexandria database", "space_group": "P4/mmm", "cell": {"a": 3.23, "c": 12.802}, "sites": [["Mg", "1a", 0, 0, 0], ["Mg", "2g", 0, 0, 0.3349], ["Mg", "2h", 0.5, 0.5, 0.167], ["Hf", "1d", 0.5, 0.5, 0.5]]}}, "notes_on_the_results": {"notes": ["DFT reaches this structure both by itself and after a learned potential has taken the relaxation's first steps. No distortion of lower symmetry was looked for, except any that an order of spins or orbitals brings, so the crystal may be unstable against one.", "No lower state came from starting with parallel or opposed spins. The first, coarse run had moments, which died in the relaxation."]}, "run_times": {"relaxation_and_ground_state": ["The learned potential PET-MAD, first guess at the structure, which DFT may not use (6 atoms): 16 s on 4 vCPUs (AMD EPYC).", "r²SCAN single point, 10 runs: from 7 s (6 atoms, 64 k-points, spin-polarised) to 18 s (12 atoms, 128 k-points, spin-polarised, light settings) on 4 vCPUs (AMD EPYC), summing to 2.0 min.", "r²SCAN relaxation, 2 runs (6 atoms, 288 k-points, spin-polarised, 6 steps): 16 to 18 s each on 16 vCPUs (AMD EPYC).", "r²SCAN relaxation (6 atoms, 144 k-points, 4 steps): 11 s on 4 vCPUs (AMD EPYC).", "r²SCAN single point with band energies (6 atoms, 324 k-points, bands at 175 k-points): 15 s on 4 vCPUs (AMD EPYC).", "r²SCAN single point with density of states (6 atoms, 243 k-points, 1,944-point k-mesh for the density of states): 12 s on 4 vCPUs (AMD EPYC).", "r²SCAN+SOC single point with density of states (6 atoms, 243 k-points, 1,944-point k-mesh for the density of states): 14 s on 16 vCPUs (AMD EPYC).", "Together these used 24 vCPU-minutes."]}}